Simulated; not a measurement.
{"formula": "W5MoCr4", "space_group": "P4/mmm", "property": "Bader charges", "method": {"name": "r²SCAN, with Bader's analysis of the density", "program": "our DFT code", "known_error": "In our tests on over 100 crystals, our DFT code's and VASP's mean charges of an element differed by 0.01 e in the median, and by about 0.3 e at most, in perchlorates, where our DFT code's match a calculation with all the electrons."}, "notes": ["Sites are numbered by element in the order of the structure's list, and are given only where an element's atoms differ by 0.05 e or more.", "A Bader charge is not an oxidation state: in a salt it's usually smaller, and in an alloy it also counts how the atoms share the space.", "Our own script averages the atoms' charges, and gives any maximum of the density on a bond between two like atoms of a non-metal or metalloid to those atoms.", "Electrons between the atoms, as in an electride, count as an atom's unless the density has a maximum there.", "The values leave out spin–orbit coupling.", "The remaining notes are on the crystal's structure and ground state.", "r²SCAN puts the magnetic metals Cr, Fe and Co too low in energy beside many of their compounds, so one that has been made can seem unstable, most of all where that element is among its competing phases."], "caution": "The crystal's structure or ground state is in some doubt; see the notes after the results.", "values": {"mean_charges_e": {"W": -0.2, "Mo": 0.02, "Cr": 0.25}, "charges_of_unlike_sites_e": {"W1": -0.24, "W2": -0.25, "W3": -0.14}, "mean_basin_volumes_Å3": {"W": 16.6, "Mo": 14.4, "Cr": 10.8}}, "structure": {"cell": {"a": 3.043, "c": 15.219}, "sites": [["W", "1a", 0, 0, 0], ["W", "2g", 0, 0, 0.1964], ["W", "2g", 0, 0, 0.3933], ["Mo", "1d", 0.5, 0.5, 0.5], ["Cr", "2h", 0.5, 0.5, 0.0983], ["Cr", "2h", 0.5, 0.5, 0.2952]], "relaxed_in": "r²SCAN", "starting_structure": "a calculated one from the Alexandria database"}, "ground_state": {"method": "r²SCAN", "program": "our DFT code", "energy_above_hull_meV_per_atom": 138, "magnetic_order": "ferromagnetic", "kind_of_order_is_decided_in_this_method": false}, "notes_on_the_results": {"notes": ["The remaining notes are on the crystal's structure and ground state.", "The magnetic order is undecided, since the lowest states are too close to rank with confidence. DFT often gives a metal weak moments that the real one lacks, so this one's may not be real.", "Spin–orbit coupling takes the ground state's largest spin moment from 0.25 to 0.09 μB."]}, "run_times": {"this_property": ["Our DFT code, r²SCAN single point with Bader charges (10 atoms, 676 k-points, spin-polarised): 46 s on 16 vCPUs (AMD EPYC)."]}}